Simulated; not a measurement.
{"formula": "Ga2SnGeS6", "space_group": "Fdd2", "property": "relaxed structure and ground state", "method": {"name": "r²SCAN+D4", "program": "dft", "in_general": "The crystal is relaxed with density functional theory in a plane-wave PAW code, using r²SCAN+D4, with spin. That is r²SCAN, a meta-GGA functional, with the D4 correction for dispersion forces. DFT starts from a learned potential's guess (PET-MAD or PET-OMat) where that lies near the starting structure, and from the starting structure too where the guess goes far. A few collinear magnetic orders are tried wherever a moment survives, and the relaxation keeps the starting symmetry unless such an order lowers it. All this is at 0 K, for perfectly ordered crystals, without zero-point energy, spin–orbit coupling or a Hubbard U. D4 adds an attraction between pairs of atoms, whose strength goes by their elements, their numbers of neighbours and their estimated charges, and a term for triples. For many elements the pairs' strength can change abruptly with the number of neighbours, which put steps of up to 40 meV per atom in the energies of their measured crystals as we scaled the cells. Such steps turned up with Be, Na, Mg, K, Ca, Cr, Mn, Fe, Co, Ni, Rb, Sr, Tc, Ru, Pd, In, Sn, Cs, Ba, Eu, Re, Os, Tl and Pb, though seldom with some of them. Smaller ones, of up to about 7 meV per atom, also turned up with some of the other elements, most often Mo and W."}, "notes": ["The dispersion term of r²SCAN+D4 can change abruptly with an atom's number of neighbours. As we scaled measured crystals' cells, this put steps of up to 7 meV per atom in the energies of some with Sn. We didn't check this crystal or its elements' references for such a step. One could make its cell and energy wrong."], "structure": {"cell": {"a": 7.178, "b": 45.352, "c": 11.669}, "sites": [["Ga", "16b", 0.0071, 0.1844, 0], ["Ga", "16b", 0.0269, 0.1335, 0.2304], ["Sn", "16b", 0.0409, 0.3257, 0.0965], ["Ge", "8a", 0, 0, 0.3127], ["Ge", "8a", 0, 0, 0.8023], ["S", "16b", -0.0017, 0.0396, 0.2035], ["S", "16b", 0.013, 0.3695, 0.9236], ["S", "16b", -0.0056, 0.1443, 0.8935], ["S", "16b", 0.0072, 0.2543, 0.1766], ["S", "16b", 0.0164, 0.0392, 0.6865], ["S", "16b", 0.0929, 0.1806, 0.185]], "relaxed_in": "r²SCAN+D4", "starting_structure": "a calculated one from the Materials Project", "before_relaxation": {"space_group": "Fdd2", "cell": {"a": 7.259, "b": 45.747, "c": 12.06}, "sites": [["Ga", "16b", 0.0099, 0.183, 0], ["Ga", "16b", 0.0344, 0.1339, 0.2278], ["Sn", "16b", 0.0325, 0.3236, 0.0823], ["Ge", "8a", 0, 0, 0.3041], ["Ge", "8a", 0, 0, 0.7956], ["S", "16b", 0.0023, 0.0402, 0.2004], ["S", "16b", 0.0024, 0.3684, 0.9187], ["S", "16b", 0.0046, 0.1435, 0.8942], ["S", "16b", 0.0065, 0.2548, 0.1655], ["S", "16b", 0.0135, 0.0392, 0.6837], ["S", "16b", 0.0911, 0.1813, 0.1804]]}}, "values": {"volume_Å3_per_atom": 23.74, "density_g_per_cm3": 3.66, "formation_energy_eV_per_atom": -0.596, "band_gap_eV": 1.51, "least_direct_gap_eV": 1.51, "magnetic_order": "none"}, "notes_on_the_results": {"notes": ["Relaxed Ga₂SnGeS₆: space group Fdd2, 40 atoms in the primitive cell, 23.74 Å³ per atom, 3.66 g/cm³", "Neighbours: Ga1 and Ga2 have 4 S at 2.21 to 2.33 Å [GaS₄ tetrahedron, angles 97 to 120°]. Sn has 6 S at 2.84 to 3.38 Å [1 more S at 3.52 Å]. Ge1 and Ge2 have 4 S at 2.20 to 2.28 Å [GeS₄ tetrahedron, angles 101 to 120°]. S1 and S5 have 1 Ge at 2.20 to 2.23 Å, 1 Ga at 2.27 to 2.33 Å (Ge–S–Ga 100 to 106°) and 1 Sn at 2.85 to 3.13 Å. S2 has 2 Ga at 2.27 and 2.28 Å (101° apart) and 2 Sn at 2.84 and 3.31 Å. S3 has 2 Ga at 2.21 and 2.25 Å (104° apart). S4 has 2 Ge at 2.28 Å (104° apart) and 1 Sn at 3.38 Å. S6 has 2 Ga at 2.25 Å (104° apart) and 1 Sn at 2.84 Å. The shortest Ga–Sn distance is 3.46 Å, Ga–Ge 3.50 Å, Ga–Ga 3.50 Å, Ge–Ge 3.59 Å and Sn–Ge 3.78 Å.", "DFT ends in this structure both from the starting structure and from a learned potential's guess.", "Formation energy: −0.596 eV per atom, from α-Ga (space group Cmce), grey Sn (space group Fd-3m), Ge (space group Fd-3m) and orthorhombic S₈ (space group Fddd).", "Magnetism: no moments survive from a start with parallel spins.", "Band gap (r²SCAN+D4): 1.51 eV, direct, at Γ."]}, "run_times": {"this_calculation": ["The learned potential PET-MAD, first guess at the structure, which DFT may not use (40 atoms): 12 s on 4 vCPUs (Intel Xeon).", "r²SCAN+D4 single point, 3 runs (40 atoms): from 22 s (45 k-points) to 58 s (15 k-points, spin-polarised) on 16 vCPUs, summing to 1.7 min.", "r²SCAN+D4 relaxation, 2 runs (40 atoms): 34 s (9 k-points, 8 steps) and 37 s (15 k-points, 7 steps) on 16 vCPUs.", "r²SCAN+D4 single point with band energies, 3 runs (40 atoms, 15 k-points): from 19 s (bands at 7 k-points) to 68 s (bands at 36 k-points) on 16 vCPUs (Intel Xeon), summing to 1.9 min.", "Together these used 78 vCPU-minutes."]}}